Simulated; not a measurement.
{"material": "amorphous Ga₆₃Zn₃₂Mg₅ oxide", "nominal_atomic_percent": {"Ga": 27.21, "Mg": 2.16, "O": 56.8, "Zn": 13.82}, "how_its_cells_were_made": "The learned potential PET-MAD-S 1.6 cooled 6 melts of about 100 atoms (starting temperature 2800 to 3100 K) at 62 to 68 K/ps, with its pressure corrected to DFT's, to 45% of their starting temperature, and then to 300 K in a few ps. VASP, in r²SCAN+rVV10 without spin, then relaxed each glass's atoms and volume at 0 K. Springs kept the hot anions from pairing. So fast a quench leaves more disorder than a real glass has, and the composition may really crystallise or unmix.", "cell": "Number 3 of 6. One cell's values scatter about the glass's.", "atoms_in_the_cell": {"Ga": 26, "Mg": 2, "O": 55, "Zn": 14}, "structure": {"method": "A learned potential's quench, last relaxed in r²SCAN+rVV10 by our DFT code.", "cubic_cell_side_angstrom": 10.599, "positions_angstrom": {"Ga": [[8.95, 7.14, 5.58], [8.39, 9.13, 2.19], [8.51, 9.75, 9.66], [9.03, 2.73, 1.77], [2.99, 10.11, 9.04], [3.98, 4.59, 0.51], [10.33, 5.44, 7.85], [2.35, 9.64, 5.9], [4.53, 6.86, 5.82], [3.43, 1.56, 0.81], [1.37, 2.63, 2.57], [7.19, 6.25, 8.04], [9.91, 2.02, 9.27], [4.52, 3.98, 7.08], [6.87, 4.59, 5.43], [2.65, 5.73, 8.6], [7.19, 4.54, 0.19], [2.0, 5.63, 2.99], [2.59, 2.86, 9.0], [6.2, 1.9, 1.07], [1.52, 6.8, 5.78], [4.4, 3.25, 3.61], [4.99, 1.03, 5.89], [5.79, 9.53, 1.47], [9.41, 2.67, 6.05], [5.97, 8.98, 7.84]], "Mg": [[0.72, 8.49, 8.78], [10.37, 0.56, 4.2]], "O": [[8.21, 5.4, 9.54], [1.91, 1.04, 1.69], [8.91, 6.56, 7.33], [3.44, 1.23, 9.54], [8.79, 2.31, 7.84], [0.47, 1.97, 5.53], [4.42, 9.0, 8.83], [9.74, 0.41, 10.16], [5.66, 5.53, 0.61], [8.54, 7.31, 1.81], [8.01, 4.3, 1.84], [6.77, 9.54, 3.03], [0.98, 4.9, 9.15], [7.46, 9.53, 0.57], [7.78, 6.01, 4.68], [5.37, 1.72, 4.21], [2.17, 5.41, 4.81], [1.83, 9.3, 10.33], [2.76, 3.23, 7.08], [10.39, 4.32, 6.44], [0.0, 7.1, 4.81], [6.75, 2.84, 10.18], [0.79, 4.45, 2.23], [9.62, 8.29, 9.59], [2.99, 7.95, 5.73], [4.73, 2.92, 1.68], [3.26, 0.59, 6.11], [5.06, 4.38, 5.03], [2.5, 3.31, 0.37], [1.05, 9.81, 4.69], [7.63, 1.57, 2.11], [3.67, 5.17, 2.33], [7.47, 10.09, 8.22], [2.62, 2.91, 3.86], [5.22, 7.23, 4.18], [6.7, 7.58, 9.26], [4.63, 8.15, 1.26], [3.95, 4.21, 9.13], [8.71, 0.92, 5.21], [3.8, 5.76, 7.12], [8.01, 3.3, 4.96], [5.88, 10.02, 6.15], [3.18, 6.45, 10.23], [8.32, 8.77, 5.24], [1.17, 6.82, 7.62], [9.8, 3.11, 0.14], [1.69, 9.83, 7.69], [5.01, 0.49, 0.96], [6.53, 4.66, 7.31], [6.07, 7.4, 6.78], [10.06, 9.8, 2.44], [5.41, 2.3, 7.17], [1.01, 1.97, 8.66], [1.7, 7.34, 2.4], [10.26, 2.07, 2.91]], "Zn": [[8.02, 10.29, 6.4], [6.43, 8.64, 4.72], [0.69, 4.35, 0.33], [0.54, 10.48, 0.86], [1.57, 3.67, 5.52], [0.56, 8.46, 3.43], [1.64, 1.39, 6.91], [8.42, 7.11, 10.5], [4.98, 6.59, 2.44], [6.95, 2.68, 8.21], [8.34, 5.8, 2.91], [7.32, 1.63, 4.07], [2.62, 7.95, 0.87], [4.99, 7.31, 10.06]]}}, "density": {"method": "The volume that VASP's r²SCAN+rVV10 gave after the learned potential's quench.", "known_error": "It was 4% from the measured density (root mean square) in 45 oxide glasses and dense films.", "g_per_cm3": 5.1}, "thermal_conductivity": {"method": "Calculated by the harmonic theory of Allen and Feldman, in r²SCAN+rVV10 without spin, by our plane-wave PAW DFT code. That relaxed the cell's atoms again at its volume, to 0.003 eV/Å, and found its force constants by perturbation theory, at 500 eV and Γ. They were interpolated to 4×4×4 wavevectors, with the long-ranged forces of the Born charges. A mode's diffusivity sums its couplings to the others by the heat flux, and we gave that sum's delta function a Gaussian's standard deviation of 1.1 meV, which is four spacings of the lower half of the modes. The modes have Bose–Einstein statistics, and the structure is frozen at every temperature. Anharmonicity, the long free paths of sound waves, any electrons' heat and a film's interfaces are left out.", "known_error": "It usually reads low, and it failed its check on films. For about 55 bulk oxide glasses at room temperature, it gave a median 0.8 of the measured value, and 0.65 to 1.1 for eight in ten. About a quarter of those were measured as diffusivities, which we multiplied by our own heat capacities. For 19 oxide and nitride films the median was 0.8 too, but that range was 0.5 to 1.6, and it predicted the changes between one laboratory's films no better than assuming none. In–Zn and In–Ga–Zn oxides read 0.45 to 0.75, and no oxide of Hf or Zr could be checked. Other temperatures are nearly unchecked, and the cold values can be much lower still, as Si₃N₄'s was at 100 K.", "at_300_k_w_per_m_k": 0.792, "along_x_y_and_z_at_300_k_w_per_m_k": [0.804, 0.788, 0.784], "by_temperature_w_per_m_k": {"100 K": 0.464, "150 K": 0.603, "200 K": 0.692, "250 K": 0.751, "300 K": 0.792, "400 K": 0.843, "500 K": 0.87, "600 K": 0.887}}, "dielectric_response": {"method": "Perturbation theory in r²SCAN+rVV10 by our DFT code, on a shifted 2×2×2 mesh, with the ions' part from the harmonic modes at Γ. One soft mode can dominate that part in a cell.", "known_error": "These weren't themselves checked against measurements. In 356 oxide cells both constants were a median 2% above those of a method in VASP, whose static constant erred by about 25% against measured oxides. That one was 1.6 to 1.8 times too high for five of nine films with much La or Zr, and only 0.4 to 0.6 of the four highest measured constants, those of Nb₂O₅, SrTa₂O₆, LaLuO₃ and a bismuth borate.", "electronic_dielectric_constant": 3.59, "static_dielectric_constant": 11.6, "mean_born_charges_e": {"Ga": 2.86, "Mg": 2.09, "O": -1.96, "Zn": 2.08}}, "run_times": ["r²SCAN+rVV10 relaxation, perturbation theory with a field and Allen–Feldman sums in our DFT code (97 atoms): 505 s on 16 vCPUs (AMD EPYC)."]}